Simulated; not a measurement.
{"formula": "YAgBi2", "space_group": "P4/nmm", "property": "surface energy and work function", "of": {"face": "(1 0 1)", "termination": "Bi, with AgBi at 0.76 Å beneath it as cut"}, "method": {"name": "r²SCAN+rVV10 on a slab", "program": "dft", "known_error": "In our r²SCAN tests, work functions were 0.2 eV too low on average and up to 0.7 (37 faces of 16 crystals), and five elements' mean surface energies within 21% of measurement; compounds' are untested."}, "notes": ["The surface stress is rough: in our test on one face of a metal, it went from 0.8 to 1.9 N/m with the mesh and the thickness.", "The slab is bare and stoichiometric. A learned potential (PET-OMat) chose its cut and starting positions, from which r²SCAN+rVV10 relaxed it. A reconstruction may have been missed, and no other thickness was tried.", "The values leave out spin–orbit coupling."], "structure": {"origin_choice": 2, "cell": {"a": 4.46, "c": 10.436}, "sites": [["Y", "2c", 0.25, 0.25, 0.2556], ["Ag", "2a", 0.75, 0.25, 0], ["Bi", "2b", 0.75, 0.25, 0.5], ["Bi", "2c", 0.25, 0.25, 0.8135]], "relaxed_in": "r²SCAN+rVV10", "starting_structure": "a calculated one, made by putting other elements into a structure from the Materials Project or the Crystallography Open Database and relaxing it with the learned potential PET-OMat", "slab": {"atoms": 24, "thickness_A": 12.3, "surface_cell": {"a": 4.46, "b": 11.35, "gamma": 90.0}}}, "values": {"surface_energy_J_per_m2": 0.9, "work_function_eV": 4.41, "tensile_surface_stress_averaged_over_directions_N_per_m": 1.5, "outer_atoms_move_out_from_slab_middle_A": {"Bi": -0.04}}, "ground_state": {"method": "r²SCAN+rVV10", "program": "dft", "energy_above_hull_meV_per_atom": 36, "magnetic_order": "none"}, "notes_on_the_results": {"notes": ["The cut breaks 11.9 Y–Bi (3.24 to 3.39 Å), 4.0 Ag–Ag (3.15 Å), 4.0 Ag–Bi (2.96 Å), 4.0 Bi–Bi (3.15 Å) and 4.0 Y–Ag (3.48 Å) bonds per nm², for the two new faces together.", "The remaining notes are on the crystal's structure and ground state.", "Spin–orbit coupling takes the ground state's density of states at the Fermi level from 0.36 to 0.28 per eV per atom."]}, "run_times": {"this_property": ["The learned potential PET-OMat, first guess at the structure, which DFT may not use (8 atoms): 8 s on 4 vCPUs (Intel Xeon).", "The learned potential PET-OMat, screening and relaxations of candidate slabs, 3 runs (at most 112 atoms): from 32 s (1 face) to 4.2 min (13 faces) on 16 vCPUs, summing to 5.3 min.", "r²SCAN+rVV10 relaxation in a fixed cell (16 atoms, 81 k-points, cell with vacuum, 5 steps): 5 s on one H100 GPU.", "r²SCAN+rVV10 relaxation in a fixed cell (32 atoms, 45 k-points, cell with vacuum, 6 steps): 41 s on 16 vCPUs (AMD EPYC).", "r²SCAN+rVV10 single point, 3 runs: from 44 s (8 atoms, 1,183 k-points) to 2.1 min (16 atoms, 637 k-points) on 4 vCPUs, summing to 4.1 min.", "r²SCAN+rVV10 single point (32 atoms, 91 k-points, cell with vacuum): 51 s on 16 vCPUs (AMD EPYC).", "r²SCAN+rVV10 relaxation in a fixed cell, 2 runs (24 atoms, 36 k-points, cell with vacuum): 23 s (5 steps) and 47 s (7 steps) on 16 vCPUs (AMD EPYC).", "r²SCAN+rVV10 single point, 4 runs: from 11 s (8 atoms, 1,040 k-points) to 83 s (24 atoms, 65 k-points, cell with vacuum) on 16 vCPUs, summing to 2.3 min.", "Together these used 3.0 vCPU-hours and 5 s of an H100.", "These runs were for 4 cuts of its faces together."]}}